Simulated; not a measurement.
{"formula": "Zn2P2O7", "space_group": "C2", "property": "band gap", "method": {"name": "HSE06, without phonons or spin–orbit coupling, but for the values that name the coupling", "program": "dft", "known_error": "In our tests on crystals other than halides to which it gave 4 to 6 eV, HSE06 missed 14 measured band gaps by 0.4 eV on average, nearly always too narrow, and 28 edges of absorption by as much, either way."}, "notes": ["Coordinates of k are in the reciprocal axes of the conventional cell."], "values": {"band_gap_eV": 5.96, "gap_type": "indirect", "valence_top_at": "zone-boundary point k = (0.5, 0.5, −0.5)", "conduction_bottom_at": "Γ", "least_direct_gap_eV": 6.3, "least_direct_gap_at": "Γ", "band_gap_with_spin_orbit_eV": 5.96}, "structure": {"cell": {"a": 9.489, "b": 5.047, "c": 7.003, "beta": 110.3}, "sites": [["Zn", "4c", 0.2253, 0, 0.6559], ["P", "4c", 0.0644, 0.984, 0.2114], ["O", "2a", 0, 0.147, 0], ["O", "4c", 0.0621, 0.8792, 0.7279], ["O", "4c", 0.1584, 0.1854, 0.3738], ["O", "4c", 0.1621, 0.7699, 0.1739]], "relaxed_in": "r²SCAN", "starting_structure": "a calculated one from the Open Quantum Materials Database"}, "ground_state": {"method": "r²SCAN", "program": "dft", "energy_above_hull_meV_per_atom": 57, "band_gap_eV": 4.62, "magnetic_order": "none"}, "notes_on_the_results": {"notes": ["Spin–orbit coupling doesn't change the gap in r²SCAN on this structure, and so is taken not to change HSE06's.", "The remaining notes are on the crystal's structure and ground state.", "The crystal lies 57 meV per atom above another structure of this formula, one from the Materials Project in space group Pbcm.", "Another structure of this formula, a measured one (COD 2310787) in space group C2/c, lies 54 meV per atom below the crystal."]}, "run_times": {"this_property": ["HSE06 single point with band energies (11 atoms, 30 k-points, bands at 4 k-points): 16 s on 16 vCPUs (Intel Xeon).", "r²SCAN+SOC single point with band energies (11 atoms, 72 k-points, with a search for the band edges over many further k-points): 28 s on 16 vCPUs (Intel Xeon).", "Together these used 12 vCPU-minutes.", "Of these, the runs added for a study of the band edges with spin–orbit coupling (methods run: r²SCAN+SOC) used 7.5 vCPU-minutes.", "A calculation may also rest on runs that weren't added for it."]}}